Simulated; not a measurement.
{"material": "amorphous SiO₂/largely crystalline HfO₂ with an oxide layer of 50% Al and 50% Sc", "family": "dipole layers between amorphous silica and largely crystalline hafnia", "design": {"dopant": "Sc", "codopant": "Al", "share": 50}, "added_cations_1e14_per_cm2": {"Al": 3.63, "Sc": 3.63}, "method": "Learned potentials made this structure. NEP89 quenched the two films, and PET-MAD relaxed them, and then, with every mass set to 25 u, melted the middle of the stack at 5000 K, held it at 3200 K for 4.5 ps, cooled it to 1400 K in 9 ps and then to 100 K, and relaxed it. r²SCAN at 500 eV (PAW, Γ point, dipole correction) then relaxed it for up to 12 steps, towards 0.12 eV/Å. Atoms tagged 0 stayed where the potentials put them, and those tagged 2 moved as one body. The undoped stacks' and crystalline oxides' values were calculated beforehand in the DFT code, with the same PAW files. A threshold shift is the vacuum step of a blank, which is the same stack with a layer of HfO₂, less this stack's.", "check_against_measurements": "This method missed its check: for six elements, differences between mean shifts were 0.32 V off, where 0.25 was allowed and predicting no change gives 0.44. That supports a large change's direction, and not its size. The other quantities are unchecked. Measured with Al alone, in other stacks: +40 mV for each 10¹⁴/cm² (Suarez-Segovia et al., IEEE Electron Device Letters), and +0.12 V for 0.56 nm of its oxide (Zheng et al., IEEE Transactions on Electron Devices, 2022). Measured with Sc alone, in other stacks: −0.05 V for a whole film of its oxide, with fixed charge taken out (Adachi et al., ECS Transactions 11(4), 157, 2007).", "limits": "There is no silicon channel, gate metal or fixed charge, and the layer was put at the interface by hand. The potentials have no explicit long-range electrostatics. PET-MAD's energies favour large dipoles more than r²SCAN's do, so it probably exaggerates differences between layers. The slab's free faces can set its gap. The melt's height is fixed by an assumed volume for each oxide, which the added thickness mostly repeats.", "note": "This is one small glass. Its step scatters from glass to glass by 0.6 to 1.2 V, depending on the layer, so only the mean of many is a prediction. A state's shares are as the DFT code divides it among the atoms, and another division would give other shares.", "zero_of_the_shifts": "The blank only adds HfO₂ to HfO₂, which should shift nothing, yet its vacuum step lies 0.26 ± 0.05 V from that of the stack with no layer, for an unknown cause. So the zero of these shifts is unsure by about that much, and those from the blank were mostly more negative than the measured ones. This layer's mean shift is negative from the blank and positive from the stack with no layer, so the calculation doesn't show which way it moves a threshold.", "threshold_shift_of_all_cells_V": {"mean": -0.108, "standard_error": 0.071, "cells": 127, "mean_from_the_stack_with_no_layer": 0.156}, "r2SCAN": {"vacuum_step_hafnia_less_silica_eV": -1.322, "slab_gap_eV": 4.242, "highest_filled_state_shares": {"O": 0.95, "Si": 0.03, "Hf": 0.0, "Sc": 0.0, "Al": 0.01}, "lowest_empty_state_shares": {"O": 0.39, "Si": 0.0, "Hf": 0.47, "Sc": 0.14, "Al": 0.01}, "threshold_shift_V": -0.096, "largest_force_left_eV_per_angstrom": 0.09, "dopants": {"Al": {"effective_coordination_number": 4.56, "oxygen_bond_angstrom": 1.822, "share_of_its_oxygens_on_Si": 0.71, "share_of_its_oxygens_on_Hf": 0.29}, "Sc": {"effective_coordination_number": 5.33, "oxygen_bond_angstrom": 2.105, "share_of_its_oxygens_on_Si": 0.3, "share_of_its_oxygens_on_Hf": 0.75}}, "Si_O_Si_bridges": 40, "oxygens_on_one_Si": 16, "O_O_bonds": 0}, "structure_from_the_learned_potentials": {"cell_angstrom": [10.5, 10.5, 29.0], "elements": "O O O O O O Si O O O O O Si Si O O Si O O Si O O Si Si O O O Si O Si Si O O O O O Si O O O Si O O Si Si Si O Si Si Si Si Si O O Si Si O O O O O Si O O Si O O O O O O O Hf O Hf Hf O Hf Hf Hf O Hf O O O O O O O Hf Hf O Hf Hf O O O O Hf O O O Hf O O O O Hf O O O O O Hf O O O Hf Hf Hf O Hf O O O Hf Hf O O O O O O O O O O Hf Hf O O O Hf O O O Sc O Al O O Sc Sc O O Al Al O O Al Sc O O O", "tags": "11011101000011110100001111110101011001101010001011111001111110011000000121112121222212212121211121221121211211122111211112222122112212222121112211111111111111111111", "positions_angstrom": [[9.616, 3.061, 11.893], [8.808, 3.354, 14.353], [5.738, 10.232, 6.521], [1.999, 4.639, 11.87], [0.505, 4.434, 14.11], [4.056, 0.783, 11.219], [6.43, 6.566, 7.749], [9.014, 5.541, 12.786], [1.25, 0.537, 7.634], [0.655, 1.933, 5.514], [3.642, 8.702, 6.959], [6.142, 5.999, 9.271], [6.453, 2.569, 13.734], [5.098, 6.799, 10.278], [10.082, 1.279, 9.27], [6.296, 4.089, 14.37], [0.728, 7.141, 8.15], [2.2, 1.696, 9.727], [9.621, 7.134, 5.603], [8.644, 1.46, 8.488], [10.139, 5.967, 7.907], [3.02, 0.403, 5.841], [2.867, 5.951, 12.185], [9.664, 9.72, 12.521], [4.073, 8.297, 12.999], [8.778, 8.443, 13.007], [3.151, 5.53, 13.811], [9.562, 4.099, 13.151], [0.461, 9.756, 5.408], [3.534, 8.995, 14.324], [0.999, 1.764, 8.67], [4.257, 5.898, 11.32], [2.16, 6.698, 7.498], [0.95, 7.383, 9.695], [7.126, 2.43, 12.29], [4.944, 6.432, 7.035], [1.363, 0.512, 6.017], [7.945, 2.169, 9.83], [5.862, 7.963, 11.16], [7.773, 0.113, 8.262], [3.217, 0.413, 9.831], [8.379, 9.39, 6.092], [9.629, 4.844, 16.459], [7.14, 9.61, 7.149], [4.124, 10.233, 6.898], [3.674, 7.267, 7.67], [2.96, 3.46, 15.187], [10.28, 2.947, 6.498], [5.693, 8.109, 12.786], [6.226, 5.726, 14.673], [1.463, 8.388, 10.834], [8.438, 1.985, 11.408], [3.428, 7.175, 17.812], [0.056, 8.493, 7.554], [9.87, 8.713, 6.102], [3.699, 1.282, 12.708], [6.332, 9.307, 13.666], [2.064, 7.352, 11.933], [7.07, 1.686, 14.976], [5.967, 6.604, 13.343], [8.81, 0.457, 11.831], [9.252, 5.818, 6.551], [8.962, 2.128, 7.036], [2.426, 2.187, 13.03], [0.234, 5.531, 15.439], [9.746, 4.379, 5.907], [3.961, 7.389, 9.265], [6.796, 8.162, 7.812], [7.65, 5.815, 6.956], [4.055, 0.388, 8.392], [0.745, 3.134, 7.814], [2.491, 9.51, 10.188], [5.221, 6.678, 22.062], [8.543, 1.666, 19.95], [5.227, 0.483, 18.242], [3.294, 1.552, 15.592], [5.221, 2.794, 23.535], [8.667, 5.768, 18.207], [3.471, 4.09, 23.165], [1.864, 0.336, 18.335], [1.721, 2.795, 23.537], [6.972, 9.342, 23.162], [10.471, 0.312, 21.776], [6.971, 2.841, 21.58], [10.462, 6.688, 18.121], [5.224, 8.047, 23.533], [5.221, 10.487, 23.587], [3.582, 9.702, 17.936], [3.469, 2.84, 21.58], [8.105, 3.198, 16.18], [3.471, 9.341, 23.162], [1.161, 8.918, 17.484], [6.969, 4.091, 23.165], [10.361, 2.69, 19.414], [8.835, 9.308, 19.223], [3.411, 1.818, 17.824], [3.471, 0.313, 21.773], [3.537, 4.609, 17.669], [8.719, 6.677, 22.063], [10.475, 8.091, 21.576], [1.848, 1.74, 19.918], [7.109, 4.383, 17.557], [10.472, 9.338, 23.164], [1.816, 9.458, 19.871], [3.472, 5.563, 21.776], [4.914, 2.028, 13.512], [5.188, 6.949, 19.87], [1.721, 6.677, 22.06], [5.016, 0.745, 16.169], [5.266, 4.237, 19.505], [8.85, 10.167, 16.174], [8.722, 8.046, 23.534], [8.721, 10.488, 23.592], [6.98, 3.118, 19.438], [7.015, 6.935, 17.982], [5.175, 1.753, 19.861], [10.472, 2.838, 21.583], [8.564, 0.439, 17.987], [0.146, 8.261, 19.416], [3.43, 3.203, 19.338], [8.683, 6.928, 19.956], [5.222, 1.428, 22.062], [3.472, 8.09, 21.578], [1.721, 5.236, 23.588], [5.221, 5.237, 23.589], [6.995, 8.316, 19.429], [1.721, 1.427, 22.064], [8.722, 2.796, 23.538], [1.669, 0.641, 16.213], [5.293, 9.509, 19.747], [8.718, 5.237, 23.591], [6.97, 5.563, 21.775], [9.365, 2.406, 17.427], [6.975, 8.092, 21.577], [1.721, 8.045, 23.532], [6.974, 0.315, 21.775], [1.722, 10.486, 23.59], [3.585, 8.324, 19.572], [10.47, 4.091, 23.167], [1.827, 6.918, 19.938], [6.901, 1.795, 17.858], [8.842, 4.192, 19.479], [8.723, 1.428, 22.066], [10.469, 5.563, 21.777], [1.704, 5.684, 16.128], [7.646, 6.327, 15.126], [1.818, 5.784, 18.234], [10.482, 0.717, 18.638], [3.379, 5.094, 15.705], [3.41, 0.102, 13.894], [10.234, 6.968, 14.916], [0.26, 9.585, 15.534], [6.632, 10.123, 15.448], [2.134, 8.568, 15.05], [4.453, 8.757, 15.636], [2.192, 3.893, 13.467], [8.804, 6.922, 13.844], [5.048, 5.765, 15.834], [6.757, 9.73, 17.694], [2.929, 8.496, 16.713], [5.273, 5.732, 18.073], [0.008, 10.26, 13.782], [1.44, 4.041, 19.141], [0.224, 9.224, 11.39]]}, "structure_after_r2SCAN": {"cell_angstrom": [10.5, 10.5, 29.0], "elements": "O O O O O O Si O O O O O Si Si O O Si O O Si O O Si Si O O O Si O Si Si O O O O O Si O O O Si O O Si Si Si O Si Si Si Si Si O O Si Si O O O O O Si O O Si O O O O O O O Hf O Hf Hf O Hf Hf Hf O Hf O O O O O O O Hf Hf O Hf Hf O O O O Hf O O O Hf O O O O Hf O O O O O Hf O O O Hf Hf Hf O Hf O O O Hf Hf O O O O O O O O O O Hf Hf O O O Hf O O O Sc O Al O O Sc Sc O O Al Al O O Al Sc O O O", "tags": "11011101000011110100001111110101011001101010001011111001111110011000000121112121222212212121211121221121211211122111211112222122112212222121112211111111111111111111", "positions_angstrom": [[9.618, 3.225, 11.688], [8.801, 3.534, 14.112], [5.738, 10.232, 6.521], [2.013, 4.784, 11.699], [0.502, 4.6, 13.89], [4.125, 0.86, 11.11], [6.43, 6.566, 7.749], [9.009, 5.728, 12.581], [1.25, 0.537, 7.634], [0.655, 1.933, 5.514], [3.642, 8.702, 6.959], [6.142, 5.999, 9.271], [6.449, 2.771, 13.54], [5.136, 6.854, 10.241], [10.078, 1.283, 9.274], [6.299, 4.284, 14.174], [0.728, 7.141, 8.15], [2.204, 1.725, 9.714], [9.621, 7.134, 5.603], [8.644, 1.46, 8.488], [10.139, 5.967, 7.907], [3.02, 0.403, 5.841], [2.86, 6.093, 12.073], [9.639, 9.902, 12.35], [4.106, 8.497, 12.757], [8.764, 8.647, 12.9], [3.129, 5.683, 13.674], [9.566, 4.284, 12.928], [0.461, 9.756, 5.408], [3.554, 9.157, 14.093], [0.999, 1.764, 8.67], [4.304, 5.999, 11.317], [2.16, 6.698, 7.498], [0.953, 7.393, 9.691], [7.099, 2.661, 12.091], [4.944, 6.432, 7.035], [1.363, 0.512, 6.017], [7.924, 2.297, 9.702], [5.93, 8.076, 10.997], [7.773, 0.113, 8.262], [3.22, 0.446, 9.796], [8.379, 9.39, 6.092], [9.64, 5.015, 16.216], [7.14, 9.61, 7.149], [4.124, 10.233, 6.898], [3.674, 7.267, 7.67], [2.949, 3.624, 14.996], [10.28, 2.947, 6.498], [5.726, 8.306, 12.601], [6.242, 5.911, 14.506], [1.421, 8.473, 10.774], [8.42, 2.156, 11.268], [3.415, 7.352, 17.544], [0.056, 8.493, 7.554], [9.87, 8.713, 6.102], [3.718, 1.442, 12.544], [6.346, 9.534, 13.439], [2.035, 7.492, 11.912], [7.09, 1.874, 14.749], [5.998, 6.821, 13.204], [8.744, 0.626, 11.707], [9.252, 5.818, 6.551], [8.962, 2.128, 7.036], [2.431, 2.33, 12.845], [0.244, 5.697, 15.204], [9.746, 4.379, 5.907], [3.961, 7.389, 9.265], [6.796, 8.162, 7.812], [7.65, 5.815, 6.956], [4.055, 0.388, 8.392], [0.745, 3.134, 7.814], [2.491, 9.558, 10.163], [5.23, 6.896, 21.764], [8.549, 1.876, 19.658], [5.242, 0.674, 17.968], [3.315, 1.726, 15.372], [5.229, 3.012, 23.238], [8.661, 5.982, 17.917], [3.479, 4.308, 22.868], [1.876, 0.539, 18.067], [1.73, 3.013, 23.24], [6.98, 9.56, 22.865], [10.48, 0.53, 21.479], [6.979, 3.059, 21.283], [10.459, 6.896, 17.85], [5.232, 8.265, 23.236], [5.229, 10.705, 23.29], [3.583, 9.896, 17.652], [3.477, 3.058, 21.283], [8.115, 3.387, 15.945], [3.479, 9.559, 22.865], [1.164, 9.104, 17.222], [6.977, 4.309, 22.868], [10.369, 2.892, 19.12], [8.844, 9.509, 18.96], [3.438, 2.01, 17.543], [3.479, 0.531, 21.476], [3.534, 4.792, 17.427], [8.727, 6.895, 21.766], [10.483, 8.309, 21.279], [1.873, 1.941, 19.63], [7.104, 4.581, 17.307], [10.48, 9.556, 22.867], [1.829, 9.667, 19.595], [3.48, 5.781, 21.478], [4.908, 2.231, 13.34], [5.194, 7.155, 19.585], [1.729, 6.895, 21.763], [5.044, 0.905, 15.907], [5.275, 4.441, 19.247], [8.868, 10.349, 15.916], [8.73, 8.264, 23.236], [8.729, 10.706, 23.295], [6.992, 3.327, 19.157], [7.004, 7.148, 17.691], [5.185, 1.96, 19.572], [10.48, 3.056, 21.286], [8.583, 0.635, 17.722], [0.158, 8.484, 19.125], [3.446, 3.4, 19.061], [8.661, 7.124, 19.662], [5.23, 1.646, 21.765], [3.48, 8.308, 21.281], [1.729, 5.454, 23.291], [5.229, 5.455, 23.292], [6.999, 8.519, 19.136], [1.729, 1.645, 21.767], [8.731, 3.014, 23.24], [1.675, 0.822, 15.955], [5.292, 9.714, 19.465], [8.726, 5.455, 23.294], [6.978, 5.781, 21.478], [9.402, 2.587, 17.152], [6.983, 8.31, 21.28], [1.729, 8.263, 23.234], [6.982, 0.533, 21.477], [1.73, 10.704, 23.293], [3.588, 8.522, 19.281], [10.478, 4.309, 22.869], [1.828, 7.13, 19.657], [6.924, 1.994, 17.578], [8.861, 4.392, 19.176], [8.731, 1.646, 21.768], [10.477, 5.781, 21.48], [1.696, 5.844, 15.907], [7.675, 6.479, 14.962], [1.8, 5.974, 17.986], [10.493, 0.896, 18.379], [3.373, 5.261, 15.505], [3.44, 0.266, 13.708], [10.254, 7.134, 14.688], [0.283, 9.789, 15.285], [6.684, 10.322, 15.211], [2.139, 8.747, 14.794], [4.46, 8.891, 15.4], [2.188, 4.029, 13.288], [8.804, 7.092, 13.661], [5.046, 5.935, 15.631], [6.782, 9.928, 17.435], [2.923, 8.671, 16.452], [5.277, 5.93, 17.826], [0.053, 10.487, 13.538], [1.443, 4.232, 18.877], [0.151, 9.335, 11.212]]}, "run_times": ["melt and quench of 2 cells with the learned potential PET-MAD, 64 runs (164 atoms): 2,060 to 5,225 s each on 4 vCPUs (AMD EPYC, Intel Xeon).", "r²SCAN relaxation, 128 runs (164 atoms): 98 to 963 s each on 16 vCPUs (AMD EPYC, Intel Xeon).", "HSE06 single point, 4 runs (164 atoms): 377 to 1,376 s each on 16 vCPUs (AMD EPYC, Intel Xeon)."]}